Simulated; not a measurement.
{"formula": "CsK2Au3Bi2", "space_group": "R-3m", "property": "Mössbauer parameters", "of": {"nucleus": "197Au"}, "method": {"name": "r²SCAN+rVV10", "program": "dft", "known_error": "Those of linear gold(I) were 11 to 38% too small, and those of square-planar gold(III) up to 1.9 mm/s off, most of all where the measured one is near zero."}, "notes": ["Spin–orbit coupling is left out, which can move the gradients at and beside Au and Bi. In our tests it moved some heavy elements' by next to nothing, and Bi's in Bi₂Se₃ by over half.", "The remaining notes are on the crystal's structure and ground state.", "The ground state's two gaps alone don't show whether spin–orbit coupling has inverted the bands.", "Without spin–orbit coupling, the gap in r²SCAN+rVV10 of a compound of Pb, Bi or Po can be far wider than the real one, as it is in PbTe and Bi₂Te₃.", "With spin–orbit coupling a gap in r²SCAN+rVV10 is usually too narrow, unless the bands are inverted, so it needn't be nearer the real one than the gap without."], "values": {"sites": {"Au": {"isomer_shift_mm_per_s": null, "quadrupole_splitting_mm_per_s": -3.79, "Vzz_1e21_V_per_m2": -35.6, "asymmetry": 0.19, "Vzz_axis": "towards a neighbouring Bi"}}}, "structure": {"cell": {"a": 6.317, "c": 22.154}, "sites": [["Cs", "3a", 0, 0, 0], ["K", "6c", 0, 0, 0.4233], ["Au", "9d", 0.5, 0, 0.5], ["Bi", "6c", 0, 0, 0.26]], "relaxed_in": "r²SCAN+rVV10", "starting_structure": "a calculated one from the Open Quantum Materials Database"}, "ground_state": {"method": "r²SCAN+rVV10", "program": "dft", "energy_above_hull_meV_per_atom": 0, "magnetic_order": "none"}, "notes_on_the_results": {"notes": ["The parameters are for atoms at rest. Velocities are for the γ ray of 77.3 keV. The splitting has the sign of eQVzz, for the ground level's tabulated quadrupole moment Q of +547 mb (Stone, IAEA, INDC(NDS)-0833, 2021).", "At Au the isomer shift comes out as +2.45 mm/s.", "By Löwdin's projections in the DFT code, Au's d orbitals hold 9.79 electrons, and dxy + dx²−y² − (dxz + dyz)/2 − dz² is +0.11, with z along the axis of Vzz. These counts move charge from anions to cations, so they compare only between sites with like neighbours, and to about 0.03 electron. A positive imbalance makes Vzz more positive, but uneven p orbitals, which aren't counted, often outweigh it.", "The isomer shift is against a source in Pt, from the density at the nucleus by a straight line that is fitted to the measured shifts of 12 sites. It misses those by nearly a fifth of their range, so the shift isn't given as a value."]}, "run_times": {"this_property": ["r²SCAN+rVV10 single point with electric field gradients (8 atoms, 196 k-points): 24 s on 4 vCPUs (Intel Xeon).", "r²SCAN+rVV10 single point (8 atoms, 196 k-points): 28 s on 4 vCPUs (Intel Xeon).", "Together these used 3.5 vCPU-minutes."]}}